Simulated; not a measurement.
{"formula": "BaSc2F8", "space_group": "C2", "property": "Bader charges", "method": {"name": "r²SCAN, with Bader's analysis of the density", "program": "our DFT code", "known_error": "In our tests on over 100 crystals, our DFT code's and VASP's mean charges of an element differed by 0.01 e in the median, and by about 0.3 e at most, in perchlorates, where our DFT code's match a calculation with all the electrons."}, "notes": ["A Bader charge is not an oxidation state: in a salt it's usually smaller, and in an alloy it also counts how the atoms share the space.", "Our own script averages the atoms' charges, and gives any maximum of the density on a bond between two like atoms of a non-metal or metalloid to those atoms.", "The remaining notes are on the crystal's structure and ground state.", "The gap of a halide in r²SCAN is typically 25 to 35% too narrow, by our tests."], "caution": "The crystal's structure or ground state is in some doubt; see the notes after the results.", "structure": {"cell": {"a": 14.132, "b": 4.801, "c": 4.908, "beta": 100.45}, "sites": [["Ba", "2a", 0, 0, 0], ["Sc", "4c", 0.1909, 0.6351, 0.7115], ["F", "4c", 0.0836, 0.4651, 0.8593], ["F", "4c", 0.0965, 0.8905, 0.5067], ["F", "4c", 0.2002, 0.3684, 0.4047], ["F", "4c", 0.2013, 0.9147, 0.0374]], "relaxed_in": "r²SCAN", "starting_structure": "a calculated one from the Alexandria database"}, "values": {"mean_charges_e": {"Ba": 1.78, "Sc": 2.25, "F": -0.79}, "mean_basin_volumes_Å3": {"Ba": 24.6, "Sc": 8.2, "F": 15.2}}, "ground_state": {"method": "r²SCAN", "program": "our DFT code", "energy_above_hull_meV_per_atom": 23, "magnetic_order": "none"}, "notes_on_the_results": {"notes": ["The remaining notes are on the crystal's structure and ground state.", "Another structure of this formula, one built by analogy with a form of BaY₂F₈, in space group C2/m, lies 7 meV per atom below the crystal."]}, "run_times": {"this_property": ["Our DFT code, r²SCAN single point with Bader charges (11 atoms, 240 k-points): 21 s on 4 vCPUs (AMD EPYC)."]}}